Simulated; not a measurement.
{"formula": "RbLaCu2F8", "space_group": "I422", "property": "altermagnetism and spin splitting", "method": {"name": "r²SCAN+U (U = 3 eV on Cu)", "program": "dft", "known_error": "Its classing of a given order agreed with a second analysis for all 137 antiferromagnets in our tests, so it is as sure as the calculated order and structure."}, "notes": ["These values belong to the calculated collinear order, which may well not be the real one, and another order would have others.", "The remaining notes are on the crystal's structure and ground state.", "In our tests on five chlorides and bromides, the gap in r²SCAN with a U was up to 1.5 eV too narrow. We have tested no fluoride, whose gap may be several eV too narrow.", "r²SCAN+U can choose the wrong magnetic order, or give one to a crystal that really has none."], "caution": "Some of these results are doubtful; see the notes after them.", "values": {"is_altermagnet": false, "largest_spin_moment_within_a_sphere_μB": 0.79, "best_other_order_less_best_altermagnet_meV_per_magnetic_atom": -0.5}, "structure": {"cell": {"a": 5.915, "c": 10.634}, "sites": [["Rb", "2a", 0, 0, 0], ["La", "2b", 0, 0, 0.5], ["Cu", "4d", 0, 0.5, 0.25], ["F", "16k", 0.1357, 0.3126, 0.6275]], "relaxed_in": "r²SCAN+U (U = 3 eV on Cu)", "starting_structure": "a calculated one, made by putting other elements into a structure from the Materials Project or the Crystallography Open Database and relaxing it with the learned potential PET-OMat"}, "ground_state": {"method": "r²SCAN+U", "program": "dft", "energy_above_hull_meV_per_atom": 47, "magnetic_order": "antiferromagnetic", "kind_of_order_is_decided_in_this_method": false}, "notes_on_the_results": {"notes": ["In the calculated order, spins are parallel out to 4.18 Å, and opposed in all of the Cu–Cu pairs at 5.32 Å and in none at 5.92 Å. The real crystal's pattern can be another.", "It isn't an altermagnet, since a translation takes one spin's atoms to the other's, which makes the two spins' bands the same at every k-point. Of the orders that were searched, the best altermagnet lies within 0.5 meV per Cu of it, which is too close to rank. That compares the best order of each sort on the structure and k-points of the search's rougher runs, and so leaves out what each gains by relaxing.", "The remaining notes are on the crystal's structure and ground state.", "The magnetic order is undecided, since the lowest states are too close to rank with confidence.", "The gap depends on the order: in r²SCAN+U and on the same k-points, another state, with a net moment of 2.0 μB per formula unit, has a gap that is 0.21 eV narrower."]}}